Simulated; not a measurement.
{"material": "monolayer ZrSe₂ on RhTe₂", "family": "contacts to monolayer semiconductors", "design": {"channel": "ZrSe2", "contact": "RhTe2", "face": null}, "system": "monolayer ZrSe₂ on RhTe₂", "channel": "ZrSe₂", "contact": "RhTe₂", "contact_structure": "1T", "contact_face": "(0001)", "method": "One unstrained sheet on a slab of the contact, relaxed in r²SCAN+rVV10 by our DFT code, with 0.1 eV of Gaussian smearing, from a structure that the learned potential PET-MAD had chosen and relaxed. The free sheet's HSE06 band edges, with spin–orbit shifts from r²SCAN in VASP, are placed by the electrostatic potential at the sheet's innermost atoms. The values are the cells' weighted mean.", "check_against_measurements": {"summary": "Against published spectra of 18 monolayers on clean conductors (such as those of Bruix et al.), hole barriers were 0.20 eV off (root mean square, and 0.64 at worst), and the change from one channel to another 0.13 eV off, while three monolayer transistors' electron barriers (Xing et al. and Liu et al.) were 0.16 to 0.63 eV under the calculated ones. The change from one contact to another is much less sure: in those spectra it was 0.23 eV off, no better than predicting no change (0.20), and in devices, mostly of thicker flakes that were calculated as one sheet, it was 0.34 eV off against 0.42, a gain that rests on one laboratory's series, with only 5 of 14 large calculated changes measured at half their size or more. One more measured contact gave no result, as its relaxation didn't settle. A later comparison, with one spectrum each of MoSSe, WSSe, PtTe₂, phosphorene, arsenene and PbI₂ (such as that of Sakano et al.), was worse: their hole barriers were 0.38 eV off (0.73 for phosphorene), and a change of channel 0.41 eV, against 0.73 for predicting none. Beyond those, only the dichalcogenides of Mo and W, PtSe₂, InSe and GaSe were compared. The other properties, the metallic compounds and most of the other contacts weren't.", "properties": {"electron barrier": {"bar": "missed, with an error of 0.23 eV in a change of contact in spectra, against 0.20 for predicting no change, though it met the bar in devices and, over all the spectra, for a change of channel", "least_change_taken_as_resolved": "0.45 eV"}, "hole barrier": {"bar": "missed, with an error of 0.23 eV in a change of contact in spectra, against 0.20 for predicting no change, though it met the bar in devices and, over all the spectra, for a change of channel", "least_change_taken_as_resolved": "0.45 eV"}}, "failed": {"a barrier's change between two contacts, against spectra": "an error in a change of 0.23 eV, against a bar of 0.40 and 0.20 for predicting no change, though it beat that against devices"}}, "limits": "This is an ideal, clean and static contact to an undoped sheet, unlike a metal that is evaporated straight onto one. The free sheet's edges are moved rigidly, which leaves out the contact's screening of the gap and the mixing of their states. Barriers read from transistors can be far lower. Only pure Fe, Co and Ni have spin, and no charge density wave is looked for, though a contact's free top layer can relax into one. The sheet can shift one thin slab's work function by up to about 0.3 eV.", "definitions": "The electron barrier is the sheet's conduction edge less the Fermi level, and the hole barrier the Fermi level less its valence edge. The spacing is between the two facing planes of atoms. The work of separation parts the two without letting either relax.", "free_sheet": {"structure": "1T", "lattice_A": [3.792, 3.792], "ionisation_energy_eV": 6.015, "electron_affinity_eV": 4.972}, "values": {"electron_barrier_eV": 0.27, "hole_barrier_eV": 0.773, "work_function_of_slab_underside_eV": 5.188, "vacuum_level_change_on_adding_sheet_eV": 0.006, "rigid_work_of_separation_J_per_m2": 0.316, "spacing_between_outer_planes_A": 3.243}, "cells": [{"contact_thickness": "2 layers", "contact_strains": [0.0068, 0.0068], "area_A2": 161.91, "weight": 0.828, "values": {"electron_barrier_eV": 0.266, "hole_barrier_eV": 0.776, "work_function_of_slab_underside_eV": 5.197, "vacuum_level_change_on_adding_sheet_eV": -0.009, "rigid_work_of_separation_J_per_m2": 0.308, "spacing_between_outer_planes_A": 3.277}, "largest_force_eV_per_A": 0.033, "structure_from_learned_potential": {"cell_A": [[-3.792, 13.137, 0.0], [-9.481, -9.853, 0.0], [0.0, 0.0, 28.537]], "symbols": ["Zr", "Se", "Se", "Zr", "Se", "Se", "Zr", "Se", "Se", "Zr", "Se", "Se", "Zr", "Se", "Se", "Zr", "Se", "Se", "Zr", "Se", "Se", "Zr", "Se", "Se", "Zr", "Se", "Se", "Zr", "Se", "Se", "Zr", "Se", "Se", "Zr", "Se", "Se", "Zr", "Se", "Se", "Te", "Te", "Te", "Te", "Te", "Te", "Te", "Te", "Te", "Te", "Te", "Te", "Rh", "Rh", "Rh", "Rh", "Rh", "Rh", "Rh", "Rh", "Rh", "Rh", "Rh", "Rh", "Te", "Te", "Te", "Te", "Te", "Te", "Te", "Te", "Te", "Te", "Te", "Te", "Te", "Te", "Te", "Te", "Te", "Te", "Te", "Te", "Te", "Te", "Te", "Te", "Rh", "Rh", "Rh", "Rh", "Rh", "Rh", "Rh", "Rh", "Rh", "Rh", "Rh", "Rh", "Te", "Te", "Te", "Te", "Te", "Te", "Te", "Te", "Te", "Te", "Te", "Te"], "positions_A": [[-11.17, 4.375, 19.942], [-11.166, 6.561, 21.508], [-9.251, 5.48, 18.396], [-13.062, 7.647, 19.948], [-13.053, 9.841, 21.51], [-11.155, 8.747, 18.371], [-14.95, 10.926, 19.958], [-14.961, 13.136, 21.502], [-13.063, 12.032, 18.371], [-9.266, 7.661, 19.962], [-9.265, 9.857, 21.509], [-7.352, 8.743, 18.387], [-11.168, 10.934, 19.943], [-11.177, 13.126, 21.513], [-9.273, 12.041, 18.374], [-13.068, 14.222, 19.949], [-13.081, 16.414, 21.517], [-11.168, 15.336, 18.403], [-7.374, 10.934, 19.944], [-7.366, 13.123, 21.508], [-5.477, 12.028, 18.351], [-9.283, 14.214, 19.969], [-9.27, 16.407, 21.537], [-7.392, 15.315, 18.396], [-11.172, 17.509, 19.991], [-11.163, 19.713, 21.532], [-9.264, 18.596, 18.425], [-3.577, 10.934, 19.931], [-3.58, 13.127, 21.491], [-1.676, 12.045, 18.355], [-5.484, 14.211, 19.942], [-5.462, 16.397, 21.516], [-3.587, 15.318, 18.36], [-7.372, 17.493, 19.984], [-7.359, 19.701, 21.529], [-5.483, 18.585, 18.392], [-9.259, 20.791, 19.975], [-9.257, 23.0, 21.506], [-7.358, 21.868, 18.379], [0.031, 0.042, 15.221], [-1.868, 6.661, 15.154], [-2.783, 2.807, 15.155], [-3.765, -1.058, 15.186], [-4.772, -4.897, 15.156], [-4.759, 9.368, 15.183], [-5.681, 5.521, 15.103], [-6.578, 1.644, 15.139], [-7.556, -2.155, 15.179], [-8.513, -5.962, 15.181], [-9.47, 4.379, 15.163], [-10.401, 0.569, 15.192], [-2.172, 0.583, 13.838], [-4.094, 7.194, 13.816], [-5.008, 3.312, 13.815], [-5.96, -0.555, 13.784], [-6.964, -4.332, 13.769], [-6.973, 9.88, 13.809], [-7.925, 6.045, 13.808], [-8.808, 2.186, 13.817], [-9.743, -1.588, 13.783], [-10.704, -5.382, 13.8], [-11.686, 4.97, 13.828], [-12.617, 1.136, 13.844], [-5.353, 11.53, 12.477], [-3.452, 4.996, 12.451], [-4.382, 1.126, 12.452], [-5.359, -2.716, 12.396], [-10.117, 6.611, 12.429], [-6.322, 7.7, 12.449], [-7.24, 3.86, 12.456], [-8.162, 0.036, 12.412], [-9.146, -3.761, 12.39], [-10.095, -7.6, 12.463], [-11.032, 2.779, 12.477], [-11.977, -1.032, 12.451], [0.0, 0.0, 9.733], [-1.896, 6.568, 9.733], [-2.844, 2.737, 9.733], [-3.792, -1.095, 9.733], [-4.74, -4.926, 9.733], [-4.74, 9.305, 9.733], [-5.688, 5.474, 9.733], [-6.636, 1.642, 9.733], [-7.585, -2.19, 9.733], [-8.533, -6.021, 9.733], [-9.481, 4.379, 9.733], [-10.429, 0.547, 9.733], [-2.212, 0.547, 8.387], [-4.108, 7.116, 8.387], [-5.056, 3.284, 8.387], [-6.004, -0.547, 8.387], [-6.953, -4.379, 8.387], [-6.953, 9.853, 8.387], [-7.901, 6.021, 8.387], [-8.849, 2.19, 8.387], [-9.797, -1.642, 8.387], [-10.745, -5.474, 8.387], [-11.693, 4.926, 8.387], [-12.641, 1.095, 8.387], [-5.372, 11.495, 7.0], [-3.476, 4.926, 7.0], [-4.424, 1.095, 7.0], [-5.372, -2.737, 7.0], [-10.113, 6.568, 7.0], [-6.32, 7.663, 7.0], [-7.269, 3.832, 7.0], [-8.217, 0.0, 7.0], [-9.165, -3.832, 7.0], [-10.113, -7.663, 7.0], [-11.061, 2.737, 7.0], [-12.009, -1.095, 7.0]]}, "structure_after_dft": {"cell_A": [[-3.792, 13.137, 0.0], [-9.481, -9.853, 0.0], [0.0, 0.0, 28.537]], "symbols": ["Zr", "Se", "Se", "Zr", "Se", "Se", "Zr", "Se", "Se", "Zr", "Se", "Se", "Zr", "Se", "Se", "Zr", "Se", "Se", "Zr", "Se", "Se", "Zr", "Se", "Se", "Zr", "Se", "Se", "Zr", "Se", "Se", "Zr", "Se", "Se", "Zr", "Se", "Se", "Zr", "Se", "Se", "Te", "Te", "Te", "Te", "Te", "Te", "Te", "Te", "Te", "Te", "Te", "Te", "Rh", "Rh", "Rh", "Rh", "Rh", "Rh", "Rh", "Rh", "Rh", "Rh", "Rh", "Rh", "Te", "Te", "Te", "Te", "Te", "Te", "Te", "Te", "Te", "Te", "Te", "Te", "Te", "Te", "Te", "Te", "Te", "Te", "Te", "Te", "Te", "Te", "Te", "Te", "Rh", "Rh", "Rh", "Rh", "Rh", "Rh", "Rh", "Rh", "Rh", "Rh", "Rh", "Rh", "Te", "Te", "Te", "Te", "Te", "Te", "Te", "Te", "Te", "Te", "Te", "Te"], "positions_A": [[-11.174, 4.376, 19.937], [-11.173, 6.56, 21.507], [-9.247, 5.474, 18.4], [-13.066, 7.65, 19.938], [-13.048, 9.837, 21.503], [-11.157, 8.741, 18.365], [-14.947, 10.941, 19.957], [-14.96, 13.137, 21.505], [-13.071, 12.038, 18.366], [-9.272, 7.659, 19.96], [-9.269, 9.857, 21.504], [-7.343, 8.738, 18.391], [-11.165, 10.937, 19.93], [-11.184, 13.114, 21.513], [-9.27, 12.047, 18.372], [-13.063, 14.23, 19.946], [-13.094, 16.41, 21.527], [-11.167, 15.346, 18.413], [-7.366, 10.931, 19.936], [-7.364, 13.111, 21.514], [-5.475, 12.028, 18.345], [-9.273, 14.213, 19.981], [-9.274, 16.394, 21.559], [-7.396, 15.321, 18.407], [-11.17, 17.513, 20.015], [-11.173, 19.72, 21.549], [-9.265, 18.595, 18.448], [-3.573, 10.941, 19.923], [-3.581, 13.122, 21.498], [-1.681, 12.047, 18.349], [-5.48, 14.211, 19.937], [-5.454, 16.386, 21.524], [-3.591, 15.31, 18.355], [-7.372, 17.498, 20.012], [-7.347, 19.705, 21.547], [-5.499, 18.579, 18.399], [-9.257, 20.794, 19.997], [-9.254, 23.007, 21.515], [-7.366, 21.866, 18.383], [0.018, 0.022, 15.17], [-1.889, 6.638, 15.09], [-2.792, 2.792, 15.093], [-3.774, -1.067, 15.131], [-4.784, -4.92, 15.093], [-4.782, 9.347, 15.123], [-5.692, 5.498, 15.051], [-6.587, 1.627, 15.077], [-7.566, -2.175, 15.108], [-8.518, -5.986, 15.121], [-9.476, 4.348, 15.101], [-10.418, 0.545, 15.135], [-2.178, 0.571, 13.821], [-4.115, 7.177, 13.783], [-5.018, 3.297, 13.777], [-5.966, -0.568, 13.755], [-6.976, -4.355, 13.737], [-6.992, 9.874, 13.787], [-7.933, 6.023, 13.777], [-8.824, 2.16, 13.79], [-9.764, -1.606, 13.756], [-10.711, -5.403, 13.773], [-11.697, 4.942, 13.816], [-12.639, 1.12, 13.837], [-5.371, 11.512, 12.437], [-3.461, 4.976, 12.414], [-4.388, 1.104, 12.41], [-5.378, -2.737, 12.359], [-10.13, 6.579, 12.395], [-6.342, 7.686, 12.415], [-7.257, 3.832, 12.419], [-8.177, 0.006, 12.377], [-9.161, -3.786, 12.356], [-10.1, -7.623, 12.424], [-11.05, 2.747, 12.439], [-11.997, -1.052, 12.414], [0.0, 0.0, 9.762], [-1.896, 6.568, 9.762], [-2.844, 2.737, 9.762], [-3.792, -1.095, 9.762], [-4.74, -4.926, 9.762], [-4.74, 9.305, 9.762], [-5.688, 5.474, 9.762], [-6.636, 1.642, 9.762], [-7.585, -2.19, 9.762], [-8.533, -6.021, 9.762], [-9.481, 4.379, 9.762], [-10.429, 0.547, 9.762], [-2.212, 0.547, 8.421], [-4.108, 7.116, 8.421], [-5.056, 3.284, 8.421], [-6.004, -0.547, 8.421], [-6.953, -4.379, 8.421], [-6.953, 9.853, 8.421], [-7.901, 6.021, 8.421], [-8.849, 2.19, 8.421], [-9.797, -1.642, 8.421], [-10.745, -5.474, 8.421], [-11.693, 4.926, 8.421], [-12.641, 1.095, 8.421], [-5.372, 11.495, 7.04], [-3.476, 4.926, 7.04], [-4.424, 1.095, 7.04], [-5.372, -2.737, 7.04], [-10.113, 6.568, 7.04], [-6.32, 7.663, 7.04], [-7.269, 3.832, 7.04], [-8.217, 0.0, 7.04], [-9.165, -3.832, 7.04], [-10.113, -7.663, 7.04], [-11.061, 2.737, 7.04], [-12.009, -1.095, 7.04]]}}, {"contact_thickness": "2 layers", "contact_strains": [-0.0327, -0.0327], "area_A2": 12.45, "weight": 0.172, "values": {"electron_barrier_eV": 0.288, "hole_barrier_eV": 0.755, "work_function_of_slab_underside_eV": 5.142, "vacuum_level_change_on_adding_sheet_eV": 0.08, "rigid_work_of_separation_J_per_m2": 0.355, "spacing_between_outer_planes_A": 3.082}, "largest_force_eV_per_A": 0.007, "structure_from_learned_potential": {"cell_A": [[3.792, 0.0, 0.0], [-1.896, 3.284, 0.0], [0.0, 0.0, 28.836]], "symbols": ["Zr", "Se", "Se", "Te", "Rh", "Te", "Te", "Rh", "Te"], "positions_A": [[1.89, 1.11, 20.282], [1.892, 3.304, 21.836], [3.788, 2.206, 18.703], [-0.0, 0.006, 15.686], [1.895, 1.097, 14.21], [0.0, 2.195, 12.736], [0.0, 0.0, 9.964], [1.896, 1.095, 8.511], [0.0, 2.19, 7.0]]}, "structure_after_dft": {"cell_A": [[3.792, 0.0, 0.0], [-1.896, 3.284, 0.0], [0.0, 0.0, 28.836]], "symbols": ["Zr", "Se", "Se", "Te", "Rh", "Te", "Te", "Rh", "Te"], "positions_A": [[1.894, 1.107, 20.285], [1.894, 3.296, 21.847], [3.79, 2.202, 18.706], [-0.002, 0.004, 15.625], [1.895, 1.098, 14.151], [-0.001, 2.193, 12.699], [0.0, 0.0, 9.987], [1.896, 1.095, 8.557], [0.0, 2.19, 7.05]]}}], "notes_on_the_results": {"notes": ["in the slab's own method the sheet's conduction edge lies at +0.09 eV from the Fermi level, so with 0.1 eV of smearing electrons enter that band and hold the Fermi level there; the electron barrier uses HSE06's edge with its spin–orbit shift, which lies at +0.18 eV from that one"]}, "run_times": ["starting structure from the learned potential PET-MAD, 2 runs (9 to 111 atoms): 17 to 28 s each on 16 vCPUs (AMD EPYC, Intel Xeon).", "r²SCAN+rVV10 relaxation in our DFT code (111 atoms): 692 s on 60 vCPUs (Intel Xeon).", "r²SCAN+rVV10 single point in our DFT code (111 atoms): 245 s on 60 vCPUs (AMD EPYC).", "r²SCAN+rVV10 single points on the whole and its two parts in our DFT code (111 atoms): 441 s on 60 vCPUs (Intel Xeon).", "r²SCAN+rVV10 relaxation in our DFT code (9 atoms): 26 s on 16 vCPUs (AMD EPYC).", "r²SCAN+rVV10 single point in our DFT code (9 atoms): 17 s on 16 vCPUs (AMD EPYC).", "r²SCAN+rVV10 single points on the whole and its two parts in our DFT code (9 atoms): 23 s on 16 vCPUs (AMD EPYC)."]}